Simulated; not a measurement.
{"formula": "CsK2AgS2", "space_group": "Pnnm", "property": "relaxed structure and formation energy", "method": {"name": "r²SCAN+rVV10", "program": "dft"}, "notes": ["A learned potential took the relaxation's first steps, and DFT finished it. No distortion of lower symmetry was looked for, except any that an order of spins or orbitals brings, so the crystal may be unstable against one.", "The hull is built from a list of measured and predicted phases of these elements, in the same method. Most of those were relaxed by a learned potential and then loosely by DFT, which in a few left the potential's cell as it was.", "In our tests the cohesive energies of 22 transition metals missed by 0.4 eV per atom on average, and a compound carries its elements' errors in proportion.", "The formation energy is relative to bcc Cs, bcc K, fcc Ag and orthorhombic S₈.", "Our list of phases has no other structure of this formula, so none was compared.", "r²SCAN+rVV10 puts Cu's and Ag's filled d levels too high, so such a compound's gap is typically 0.6 to 1.1 eV too narrow, and can close."], "structure": {"cell": {"a": 8.02, "b": 8.209, "c": 5.698}, "sites": [["Cs", "2a", 0, 0, 0], ["K", "4g", 0.3772, 0.2507, 0], ["Ag", "2c", 0, 0.5, 0], ["S", "4g", 0.2572, 0.6334, 0]], "relaxed_in": "r²SCAN+rVV10", "before_relaxation": {"source": "a calculated one from the Alexandria database", "space_group": "Pnnm", "cell": {"a": 8.065, "b": 8.714, "c": 5.74}, "sites": [["Cs", "2a", 0, 0, 0], ["K", "4g", 0.3777, 0.2538, 0], ["Ag", "2c", 0, 0.5, 0], ["S", "4g", 0.2551, 0.6319, 0]]}}, "values": {"formation_energy_eV_per_atom": -1.054, "energy_above_hull_meV_per_atom": 0, "cohesive_energy_eV_per_atom": 3.04, "band_gap_eV": 2.7, "gap_is_direct": false, "least_direct_gap_eV": 2.99, "density_g_per_cm3": 3.39, "volume_Å3_per_atom": 31.26, "magnetic_order": "none", "dimensions_of_bonding": 3, "is_polar": false, "nearest_neighbours_Å": {"Ag–S": 2.34, "K–S": 3.08, "Cs–S": 3.62}, "neighbours": {"Cs": "6 S (4 at 3.62 and 2 at 3.65 Å) and 6 K (4 at 3.64 and 2 at 3.66 Å) [CsS₆ octahedron, angles 76 to 104°]", "K": "4 S (1 at 3.08, 2 at 3.19 and 1 at 3.29 Å) [KS₄, with angles of 89, 101, 114 and 126°]", "Ag": "2 S at 2.34 Å (180° apart)", "S": "1 Ag at 2.34 Å, 4 K (1 at 3.08, 2 at 3.19 and 1 at 3.29 Å) and 3 Cs (2 at 3.62 and 1 at 3.65 Å)"}, "shortest_distances_of_other_pairs_Å": {"K–Ag": 3.65}, "lowest_mixture_of_other_formulas": [{"formula": "K3AgS2", "space_group": "R-3c", "share_of_atoms": 0.667, "formation_energy_eV_per_atom": -1.044, "structure_is_from": "OQMD"}, {"formula": "Cs3AgS2", "space_group": "R-3c", "share_of_atoms": 0.333, "formation_energy_eV_per_atom": -1.065, "structure_is_from": "our own calculations"}], "energy_above_that_mixture_meV_per_atom": -3}, "notes_on_the_results": {"notes": ["No moments survive from a start with parallel spins.", "The band gap is indirect, from the zone-boundary point k = (0.5, 0.5, 0) to Γ. The least direct gap lies at Γ. Here k is in the reciprocal axes of the conventional cell."], "on_the_method": {"known_error": "On compounds with a large volume per atom in our tests, it missed measured formation enthalpies by 0.06 eV per atom and volumes by 1.7% on average. Its competing phases and elements may have used any of our builds. Put on one zero, their energies agreed within 0.13 meV per atom in nine of ten, but about one magnetic run in fifty ended in another state."}}, "run_times": {"relaxation_and_ground_state": ["The learned potential PET-MAD, first guess at the structure, which DFT may not use (12 atoms): 12 s on 4 vCPUs (Intel Xeon).", "r²SCAN+rVV10 single point, 2 runs (12 atoms): 22 s (24 k-points, spin-polarised) and 30 s (120 k-points) on 4 vCPUs (Intel Xeon).", "r²SCAN+rVV10 relaxation (12 atoms, 24 k-points, 5 steps): 18 s on 4 vCPUs (Intel Xeon).", "r²SCAN+rVV10 single point with band energies (12 atoms, 24 k-points, bands at 55 k-points): 11 s on 16 vCPUs (Intel Xeon).", "r²SCAN+rVV10 single point with band energies, 3 runs (12 atoms, 24 k-points): from 15 s (bands at 25 k-points) to 19 s (bands at 10 k-points) on 4 vCPUs (Intel Xeon), summing to 52 s.", "Together these used 12 vCPU-minutes."]}}